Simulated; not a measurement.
{"film": "amorphous In–Zn oxide (In:Zn = 1:3)", "defect": "one added H", "method": "Plane-wave PAW DFT in VASP 6.6.1, with the potentials In_d, Ga_d_GW, Zn, O and H, at 450 eV, in a periodic amorphous cell of about 72 metal atoms, made self-consistent at the one k-point (¼, ¼, ¼). Each run begins with a rough one in PBEsol, which in a charged cell gives a BRMIX warning, as it starts from neutral atoms. Every run is a single point at a structure that r²SCAN relaxed in our DFT code, in a cell that a learned potential had quenched. A defect's structure is a minimum from a search about one site. It needn't be the lowest there, nor its charge the stable one. The cell has one defect for about 100 O, and a uniform background cancels any charge. Its O are matched to the perfect film's by the least movement, which also names any vacant site, and a distance from the defect is from the nearest of that site and its H. r²SCAN and LAK are meta-GGAs, and HSE06 is a screened hybrid. A shift is a core electron's binding energy, as XPS sees it, less its element's mean in the perfect cell. An initial-state shift has no hole, and is that of the depth of r²SCAN's 1s level, for the metals too. A shift with the hole comes from the cost in total energy of taking an electron from one atom's O 1s, In 3d, Ga 2p or Zn 2p shell and out of the cell, while the valence electrons relax, without spin, and the atoms and the other core electrons are held. That cost less the 1s level's depth is set against its mean over eight O, or two atoms of that metal, drawn at random from the perfect cell, and the difference is added to the initial-state shift. A defect's cell is aligned with the perfect one on the levels of the half of the atoms that lie furthest from the defect. The atoms described are any hydroxyl's O, the nearest metal to any H on metal and, where electrons are trapped, the nearby metal or pair of metals whose spheres gain most s electrons in r²SCAN. Beside an H, those must also match the metals that hold the electrons in our DFT code. If that leaves no O or no metal, the most changed one is added, which is that within 4 Å whose 1s level the defect moves most, up or down. In, Ga and Zn count as bonded to O within 2.65, 2.35 and 2.5 Å, and to H within 2.45, 2.2 and 2.25, and H to O within 1.3.", "film's_making": "The film is modelled by 7 cubic, periodic and stoichiometric cells of 153 atoms, with no surface and no hydrogen of their own. A learned potential cooled each from a melt, at 30 K/ps from 1,900 to 700 K, at no pressure. Most compositions were cooled more slowly, but those like this one then tend to crystallise. 3 more of this film's cells were dropped for beginning to crystallise. r²SCAN relaxed the cells to zero pressure, though a cube keeps a shear stress of about 1 GPa, and aged them: it put a vacancy (neutral, and +2) or a proton at each O, or a hydride beside each metal atom, relaxed, undid that and relaxed again, and kept any form that was over 0.04 eV lower with no O–O or metal–metal bond. A wider search can still find lower ones. A sputtered or ALD film isn't made so, and its structure may differ.", "known_errors": "An initial-state shift can have the wrong sign beside a defect: in our first 450 or so defects, r²SCAN's hole added 0.4 to 1.0 eV at a hydroxyl, and took 0.3 to 1.0 eV from a metal with trapped electrons, 0.2 ± 0.1 from a hydride's metal and 0.1 ± 0.2 from an O beside a vacancy. Beside a charged defect that was alone, with no free carriers, the shifts would be roughly 0.2 eV higher for each positive charge and lower for each negative one, which can be 100% of them, and that isn't added. The few drawn atoms leave the zero of the shifts with a hole unsure by about 0.04 eV, or 8% of a shift of 0.5 eV. In five defects' cells, a cutoff of 600 eV or four k-points moved r²SCAN's shifts by at most 0.01 eV, or 2% of their mean size. Between gases, such shifts were within about 5% of those of PySCF with all electrons, though each metal had only two or three gases. No larger cell was tried, and no second code has repeated a film.", "lab_check": "Against hydroxyls' measured O 1s shifts in eight crystalline hydroxides and oxyhydroxides, r²SCAN's were 14% (0.16 eV) off on average, mostly too small, which passes our bar of 25%. LAK's and HSE06's were 12% off. In amorphous InGaZnO₄, ZnGa₂O₄ and ZnAl₂O₄, seven separations of O 1s from a metal's line, less the same in that metal's own oxide, were 92% (0.23 eV) off in r²SCAN, which misses that bar, though the sources themselves scatter by 0.1 to 0.3 eV. The shifts of metal–metal bonds in GaSe and InSe had the right sign and were 33% too small, but are too few for a test. No shift at a vacancy or a hydride was checked.", "series": "XPS shifts: added H atoms in amorphous In–Zn oxide (In:Zn = 1:3)", "cell": {"name": "cell 1, site 94", "atoms_with_no_defect": "In18 Zn54 O81", "side_Å": 12.35, "film's_density_g/cm³": 6.03}, "charge": "−1", "hydrogen_is": "H on metal", "atoms_within_4_Å_of_the_defect_or_described_below,_by_their_numbers_in_this_cell,_xyz_in_Å": "H 153: 0.00 0.00 0.00; Zn 42: -1.28 0.47 -0.98; Zn 57: 1.57 -0.60 0.38; O 88: 0.92 -1.99 -1.24; O 115: 0.17 1.19 -2.27; Zn 70: 1.56 1.87 -1.00; O 93: 1.19 -0.45 2.31; O 90: 0.89 2.42 0.77; O 142: -2.73 -0.62 0.03; O 124: -2.07 2.16 -0.16; In 16: 1.11 -0.60 -2.77; O 107: 3.02 0.68 -0.46; Zn 21: -0.55 -0.88 2.97; Zn 28: 1.38 1.44 2.48; Zn 46: -2.82 1.02 1.21; Zn 23: -2.15 -2.32 0.70; O 113: -0.75 -2.64 2.09; Zn 62: -0.94 3.34 0.84; O 128: -2.12 0.24 2.87; O 80: 2.76 -2.17 0.74; O 132: -2.71 0.52 -2.44; In 8: 1.33 -3.04 1.98", "about_this_form": ["This form came from a search for H on metal, which usually isn't the lowest at this charge: in r²SCAN a hydroxyl beside a metal–metal bond is often lower.", "The film doesn't go back once this defect is undone, so its changes include a lasting rearrangement."], "atoms": [{"line": "O 1s of atom 115", "is": "the most changed O within 4 Å", "neighbours_(and_how_many_O_each_metal_has)": "Zn at 1.99 Å (4 O), Zn at 1.99 Å (4 O), Zn at 2.08 Å (4 O), In at 2.08 Å (4 O)", "from_the_defect_Å": 2.57, "in_the_perfect_film": "Zn at 1.95 Å (4 O), Zn at 1.97 Å (4 O), In at 2.09 Å (4 O), Zn at 2.17 Å (5 O)", "moved_from_there_Å": 0.18, "initial-state_shift_in_r²SCAN_eV": 0.18, "of_which_the_change_from_the_perfect_film_eV": 0.42, "shift_with_the_hole_eV": {"r²SCAN": 0.14, "LAK": 0.13, "HSE06": 0.14}}, {"line": "Zn 2p of atom 42", "is": "the nearest metal to an H on metal", "neighbours": "O at 2.04, 2.04, 2.07 and 2.08 Å; H at 1.68 Å; nearest metal Zn at 2.72 Å", "from_the_defect_Å": 1.68, "in_the_perfect_film": "O at 2.00, 2.02, 2.06, 2.07 and 2.17 Å; nearest metal Zn at 2.76 Å", "moved_from_there_Å": 0.17, "initial-state_shift_in_r²SCAN_eV": 0.15, "of_which_the_change_from_the_perfect_film_eV": 0.64, "shift_with_the_hole_eV": {"r²SCAN": -0.25, "LAK": -0.3, "HSE06": -0.3}}], "other_atoms_within_4_Å": {"columns": "the atom (and its neighbours), its distance from the defect in Å, its initial-state shift in r²SCAN, and the change in that from the perfect film, in eV", "rows": ["Zn 57 (4 O and 1 H, was 4 O) 1.73 0.30 0.42", "O 88 (InZn3, was InZn2) 2.52 0.17 0.28", "Zn 70 (4 O) 2.63 0.27 -0.02", "O 93 (InZn3) 2.64 -0.48 -0.17", "O 90 (Zn4) 2.69 0.39 -0.04", "O 142 (InZn3) 2.80 -0.05 0.23", "O 124 (Zn4) 3.00 -0.16 0.26", "In 16 (4 O) 3.05 0.43 0.14", "O 107 (Zn4) 3.13 0.35 -0.05", "Zn 21 (4 O) 3.15 -0.31 0.02", "Zn 28 (4 O) 3.19 -0.14 0.02", "Zn 46 (4 O) 3.23 -0.05 0.27", "Zn 23 (4 O) 3.24 -0.22 0.07", "O 113 (InZn3) 3.45 0.04 0.02", "Zn 62 (4 O) 3.57 -0.44 -0.01", "O 128 (InZn3) 3.58 0.46 0.16", "O 80 (InZn3) 3.59 -0.37 -0.35", "O 132 (InZn3) 3.68 -0.17 0.17", "In 8 (6 O) 3.86 -0.02 -0.08"]}, "initial-state_shifts_in_r²SCAN_of_the_cell's_81_O": {"mean_change_from_the_perfect_film_of_the_11_within_4_Å_eV": 0.08, "greatest_eV": {"here": 0.5, "at_the_same_sites_in_the_perfect_film": 0.66}, "number_over_+0.8_eV": {"here": 0, "at_the_same_sites_in_the_perfect_film": 0}}, "rough_addition_to_the_shifts_beside_the_defect_if_it_were_alone,_with_no_background_or_free_carriers,_as_a_point_charge_in_the_film's_calculated_static_permittivity_eV": -0.2, "mean_seconds_for_one_hole_on_16_vCPUs,_with_the_last_two_starting_from_r²SCAN's_orbitals": {"the start in PBEsol": 176, "r²SCAN": 268, "LAK": 394, "HSE06": 2029}, "run_times": ["r²SCAN ground state, with core levels and field gradients, in VASP, 2 runs (153 to 154 atoms): 464 to 522 s each on 16 vCPUs (AMD EPYC, Intel Xeon).", "single points with a core hole in r²SCAN, then LAK, then HSE06, in VASP, 2 runs (154 atoms): 2,823 to 2,914 s each on 16 vCPUs (Intel Xeon).", "LAK ground state, with core levels and field gradients, in VASP (154 atoms): 592 s on 16 vCPUs (AMD EPYC).", "HSE06 ground state, with core levels and field gradients, in VASP (154 atoms): 2,583 s on 16 vCPUs (AMD EPYC)."]}